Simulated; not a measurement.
{"formula": "SrCdSi", "space_group": "P6_3/mmc", "property": "electric field gradients and quadrupole couplings", "method": {"name": "r²SCAN", "program": "dft", "known_error": "In our tests on 74 crystals, 83 quadrupole couplings of various elements lay typically 10% from the measured ones, and within 25% four times in five, though small ones can be far off."}, "notes": ["The gradients are for atoms at rest. Vzz is the tensor's principal value of largest size. A coupling is the size of eQVzz/h, for the isotope's tabulated quadrupole moment Q (Stone, IAEA, INDC(NDS)-0833, 2021)."], "caution": "Some of these results are doubtful; see the notes after them.", "structure": {"cell": {"a": 4.548, "c": 8.889}, "sites": [["Sr", "2a", 0, 0, 0], ["Cd", "2c", "1/3", "2/3", 0.25], ["Si", "2d", "1/3", "2/3", 0.75]], "relaxed_in": "r²SCAN", "starting_structure": "a calculated one, made by putting other elements into a structure from the Materials Project or the Crystallography Open Database and relaxing it with the learned potential PET-OMat"}, "values": {"sites": {"Sr": {"Vzz_1e21_V_per_m2": -0.21, "asymmetry": 0.0, "Vzz_axis": "along c", "isotope": "87Sr", "quadrupole_coupling_size_MHz": 1.56, "highest_NQR_line_MHz": 0.259}, "Cd": {"Vzz_1e21_V_per_m2": 23.6, "asymmetry": 0.0}, "Si": {"Vzz_1e21_V_per_m2": -1.23, "asymmetry": 0.0}}}, "ground_state": {"method": "r²SCAN", "program": "dft", "energy_above_hull_meV_per_atom": 0, "magnetic_order": "none"}, "notes_on_the_results": {"notes": ["At Cd and Si, a coarser mesh of k-points may change the gradient by up to a quarter, or by 0.04 × 10²¹ V/m² where it is small.", "The remaining notes are on the crystal's structure and ground state.", "The ground state's bands, in r²SCAN, touch or overlap only slightly, and that functional can close a real gap."]}, "run_times": {"this_property": ["r²SCAN single point with electric field gradients (6 atoms, 3,240 k-points): 9 s on 16 vCPUs (Intel Xeon).", "r²SCAN single point with electric field gradients (6 atoms, 1,372 k-points): 16 s on 4 vCPUs (Intel Xeon).", "Together these used 3.5 vCPU-minutes."]}}